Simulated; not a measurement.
{"material": "amorphous Al₀.₇Nd₀.₃O₁.₅ on monolayer WS₂", "family": "amorphous insulators on monolayer channels", "design": {"channel": "WS2", "host": "Al", "guest": "Nd", "share": 0.3, "nitrogen": 0}, "what": "one cell of amorphous Al₀.₇Nd₀.₃O₁.₅", "formula": "Al32Nd14O69", "method": "Quenched from the melt with the learned potential PET-MAD, which also gave the vibrations, and relaxed with its cell in r²SCAN (our DFT code). The gap with vibrations is from one snapshot, so its difference from the gap at rest is noisy. A gap is at Γ. It passes over one filled level for every 20 anions, and up to as many empty ones that are spread over fewer than ten atoms. Our DFT code is version 0.2.0, and VASP is version 6.6.1, in our patched build r10. PET-MAD gives forces in two ways, as the gradient of its energy and by a quicker direct prediction, which needn't agree with it. This cell was quenched with the gradient, and the glasses in the method's own check against measurements with the direct forces. The optical permittivity is from r²SCAN in VASP.", "check_against_measurements": {"summary": "This method failed its check, against 20 barriers for holes by photoemission on MoS₂ and WS₂ of one or more layers. A change of insulator was 1.31 eV off (root mean square), where 0.5 was allowed and predicting no change gives 1.28. The values were 1.0 eV off, and the worst, one each of TiO₂ and ZnO, 2.5 eV. Three changes of channel on silica were 0.95 eV off, against 0.57. Six conduction edges by internal photoemission were from 0.4 eV too low to 1.4 eV too high. These figures are from before hydrogen was tethered to the anions in the melt. The channel's gap, which the barrier for electrons subtracts, is unchecked, as are the density, the permittivity and the bonds.", "properties": {}}, "known_limit": "Where our DFT code holds a lanthanide's 4f shell in the core, it uses pslibrary's PAW files with an added f projector. That projector was set by agreement with VASP, so a repeat in VASP isn't wholly independent.", "caveats": ["The learned potential treated Nd as La. DFT has Nd with its 4f shell in the core, so the edges leave out any 4f levels.", "By our own rule, a cell is partly crystallised if its cations' strongest Bragg peak is over half a perfect crystal's. Glassy ones have 0.15 to 0.4 of it, and some lie between.", "The hybrid's gaps of these glasses can miss those of real films by about 2 eV either way. Silica's is 9.9 eV against a measured 8.9 (Afanas'ev and Stesmans, 2000)."], "quench_ps": 13.8, "partly_crystallised": false, "density_g_cm3": 4.281, "optical_permittivity_zz": 3.088, "gap_ev": {"r2scan": 4.238, "hse06": 5.232, "dielectric_dependent_pbe0": 6.649, "dielectric_dependent_pbe0_with_vibrations": 6.509}, "cations": {"Al": {"anions_around": 4.406, "median_bond_angstrom": 1.787}, "Nd": {"anions_around": 6.571, "median_bond_angstrom": 2.458}}, "largest_force_left_ev_angstrom": 0.025, "structure_from_learned_potential": {"lattice_angstrom": [[11.68, 0.0, 0.0], [0.0, 11.68, 0.0], [0.0, 0.0, 11.68]], "sites_fractional": [["Nd", 0.4677, 0.3102, 0.2637], ["Al", 0.4207, 0.5192, 0.014], ["Al", 0.632, 0.5826, 0.8172], ["Al", 0.9678, 0.0953, 0.4959], ["Al", 0.0806, 0.848, 0.7917], ["O", 0.556, 0.6402, 0.4554], ["O", 0.5345, 0.1872, 0.3923], ["O", 0.5072, 0.4245, 0.5135], ["Al", 0.041, 0.6967, 0.2114], ["Nd", 0.3835, 0.0621, 0.0365], ["O", 0.316, 0.0975, 0.6659], ["O", 0.3167, 0.5775, 0.473], ["Al", 0.6126, 0.5345, 0.1826], ["O", 0.1876, 0.224, 0.9534], ["O", 0.057, 0.9645, 0.8904], ["O", 0.5109, 0.4463, 0.1059], ["O", 0.0669, 0.8423, 0.289], ["O", 0.7656, 0.2015, 0.2667], ["O", 0.3367, 0.4096, 0.9492], ["Al", 0.1083, 0.886, 0.014], ["O", 0.0936, 0.165, 0.7243], ["Al", 0.7751, 0.061, 0.9011], ["Al", 0.9163, 0.2325, 0.282], ["Al", 0.7988, 0.8065, 0.81], ["O", 0.178, 0.7732, 0.4693], ["O", 0.8068, 0.9132, 0.9173], ["Nd", 0.2754, 0.2595, 0.7761], ["O", 0.6513, 0.1071, 0.8387], ["O", 0.898, 0.3185, 0.6985], ["Al", 0.0361, 0.4914, 0.0023], ["O", 0.1178, 0.1012, 0.5034], ["Al", 0.0355, 0.8317, 0.4384], ["Al", 0.6047, 0.4298, 0.642], ["O", 0.1517, 0.9185, 0.6669], ["O", 0.7088, 0.8695, 0.7067], ["O", 0.3101, 0.3369, 0.4087], ["O", 0.5146, 0.5772, 0.9112], ["Nd", 0.5091, 0.0147, 0.7361], ["O", 0.7192, 0.4493, 0.5357], ["Nd", 0.5823, 0.2882, 0.8829], ["O", 0.9157, 0.5475, 0.6955], ["Al", 0.7618, 0.7938, 0.2487], ["O", 0.9796, 0.5598, 0.1292], ["Al", 0.1951, 0.6757, 0.9817], ["Al", 0.0002, 0.6632, 0.6487], ["O", 0.9546, 0.9618, 0.4238], ["O", 0.2045, 0.9772, 0.0855], ["O", 0.8955, 0.7169, 0.2454], ["O", 0.0536, 0.3231, 0.3236], ["Al", 0.0232, 0.4312, 0.2231], ["Al", 0.9419, 0.1764, 0.7276], ["O", 0.9445, 0.779, 0.7616], ["O", 0.4641, 0.9239, 0.8964], ["O", 0.5211, 0.6598, 0.1859], ["O", 0.316, 0.4297, 0.6612], ["O", 0.8891, 0.0788, 0.6227], ["Al", 0.8629, 0.4398, 0.7832], ["Nd", 0.204, 0.1847, 0.3351], ["O", 0.9236, 0.325, 0.1472], ["O", 0.3069, 0.2491, 0.1537], ["O", 0.5419, 0.5588, 0.696], ["O", 0.1816, 0.7989, 0.8991], ["O", 0.1268, 0.5639, 0.9136], ["O", 0.706, 0.6398, 0.2836], ["O", 0.5518, 0.1428, 0.1501], ["Nd", 0.5434, 0.7824, 0.0105], ["O", 0.7116, 0.6963, 0.8622], ["O", 0.3669, 0.7549, 0.621], ["Al", 0.2441, 0.3293, 0.0445], ["Al", 0.562, 0.7192, 0.3213], ["Al", 0.8195, 0.9209, 0.0758], ["O", 0.8911, 0.1478, 0.8652], ["O", 0.9033, 0.4824, 0.3192], ["O", 0.8998, 0.2173, 0.4399], ["O", 0.7512, 0.5088, 0.1152], ["O", 0.7159, 0.2845, 0.0329], ["O", 0.4266, 0.1701, 0.8679], ["Al", 0.1706, 0.6148, 0.4391], ["Al", 0.6156, 0.5029, 0.4383], ["Al", 0.8369, 0.5769, 0.2254], ["Nd", 0.2832, 0.8483, 0.2399], ["O", 0.9112, 0.4303, 0.9343], ["O", 0.7197, 0.8081, 0.1033], ["O", 0.3252, 0.0229, 0.3143], ["Nd", 0.685, 0.2092, 0.5029], ["O", 0.1262, 0.747, 0.0963], ["O", 0.5899, 0.2863, 0.6814], ["O", 0.7771, 0.0682, 0.0555], ["O", 0.6306, 0.0237, 0.5231], ["O", 0.9491, 0.7545, 0.5312], ["O", 0.4509, 0.9026, 0.1452], ["O", 0.144, 0.704, 0.6994], ["Al", 0.2223, 0.7967, 0.6124], ["Al", 0.8196, 0.3871, 0.0562], ["Al", 0.7, 0.1714, 0.1369], ["Nd", 0.3419, 0.5891, 0.7631], ["O", 0.1273, 0.6069, 0.2979], ["O", 0.976, 0.9271, 0.0929], ["O", 0.6118, 0.444, 0.3045], ["O", 0.71, 0.4531, 0.7961], ["O", 0.8228, 0.9349, 0.2389], ["O", 0.0067, 0.1101, 0.24], ["O", 0.0744, 0.5595, 0.5365], ["Al", 0.1732, 0.0672, 0.639], ["Al", 0.9692, 0.9622, 0.2524], ["O", 0.6548, 0.8369, 0.3503], ["O", 0.4276, 0.7876, 0.3743], ["Al", 0.3565, 0.4293, 0.5141], ["Nd", 0.9337, 0.4238, 0.5094], ["Al", 0.4175, 0.6933, 0.491], ["Nd", 0.0289, 0.1268, 0.0117], ["Nd", 0.7703, 0.8895, 0.5345], ["Nd", 0.5261, 0.0045, 0.3265], ["O", 0.3352, 0.6435, 0.014], ["O", 0.1265, 0.4094, 0.0969]]}, "structure_after_r2scan": {"lattice_angstrom": [[11.318, 0.171, 0.137], [0.171, 11.775, -0.201], [0.137, -0.201, 11.611]], "sites_fractional": [["Nd", 0.4687, 0.3069, 0.2626], ["Al", 0.4255, 0.5129, 0.0061], ["Al", 0.632, 0.5763, 0.8332], ["Al", 0.9687, 0.099, 0.4923], ["Al", 0.0698, 0.8548, 0.7924], ["O", 0.5606, 0.6401, 0.46], ["O", 0.545, 0.1968, 0.3962], ["O", 0.4991, 0.432, 0.5274], ["Al", 0.0454, 0.6998, 0.2084], ["Nd", 0.4002, 0.0538, 0.0427], ["O", 0.3278, 0.0811, 0.6628], ["O", 0.3124, 0.5702, 0.4765], ["Al", 0.5989, 0.5343, 0.1772], ["O", 0.171, 0.2449, 0.9474], ["O", 0.059, 0.9715, 0.8938], ["O", 0.4779, 0.4465, 0.1254], ["O", 0.0713, 0.8439, 0.2889], ["O", 0.7704, 0.2177, 0.2649], ["O", 0.3534, 0.3965, 0.9374], ["Al", 0.1159, 0.8904, 0.0133], ["O", 0.1022, 0.1625, 0.716], ["Al", 0.7838, 0.0672, 0.8998], ["Al", 0.9238, 0.2449, 0.2756], ["Al", 0.7852, 0.8122, 0.8058], ["O", 0.1742, 0.7669, 0.4666], ["O", 0.8033, 0.9183, 0.9142], ["Nd", 0.2779, 0.248, 0.7747], ["O", 0.6578, 0.1113, 0.8361], ["O", 0.9099, 0.3233, 0.6924], ["Al", 0.0417, 0.4859, 0.0018], ["O", 0.1244, 0.091, 0.4942], ["Al", 0.0306, 0.8335, 0.4373], ["Al", 0.5986, 0.4307, 0.6539], ["O", 0.145, 0.9164, 0.6647], ["O", 0.6941, 0.8756, 0.7047], ["O", 0.3099, 0.3314, 0.4024], ["O", 0.5646, 0.5603, 0.9659], ["Nd", 0.5161, 0.0094, 0.7418], ["O", 0.7157, 0.4435, 0.539], ["Nd", 0.5767, 0.286, 0.881], ["O", 0.9074, 0.5522, 0.6931], ["Al", 0.7597, 0.7987, 0.2455], ["O", 0.9803, 0.5671, 0.1249], ["Al", 0.1967, 0.6729, 0.9757], ["Al", 0.9898, 0.6656, 0.6434], ["O", 0.9455, 0.9643, 0.4231], ["O", 0.2148, 0.9779, 0.0855], ["O", 0.8966, 0.7202, 0.2533], ["O", 0.058, 0.3318, 0.3162], ["Al", 0.0468, 0.4575, 0.2356], ["Al", 0.9475, 0.1826, 0.7264], ["O", 0.9356, 0.7845, 0.7573], ["O", 0.4749, 0.9177, 0.9051], ["O", 0.5045, 0.6646, 0.1888], ["O", 0.2902, 0.4108, 0.6576], ["O", 0.8852, 0.0891, 0.6206], ["Al", 0.8677, 0.4426, 0.7809], ["Nd", 0.2035, 0.1834, 0.3285], ["O", 0.9349, 0.3093, 0.1269], ["O", 0.3077, 0.2387, 0.1476], ["O", 0.5181, 0.5449, 0.7331], ["O", 0.1673, 0.792, 0.8959], ["O", 0.1305, 0.5583, 0.9074], ["O", 0.6991, 0.6483, 0.2699], ["O", 0.5574, 0.1389, 0.1566], ["Nd", 0.5481, 0.773, 0.014], ["O", 0.7001, 0.7026, 0.8546], ["O", 0.3628, 0.744, 0.6288], ["Al", 0.2535, 0.3282, 0.0417], ["Al", 0.5592, 0.7199, 0.3245], ["Al", 0.8202, 0.9244, 0.0727], ["O", 0.8987, 0.1565, 0.8661], ["O", 0.9028, 0.4871, 0.3167], ["O", 0.9059, 0.2243, 0.4388], ["O", 0.7497, 0.4997, 0.1183], ["O", 0.7081, 0.2855, 0.0308], ["O", 0.4261, 0.1617, 0.8748], ["Al", 0.1667, 0.6116, 0.4362], ["Al", 0.6091, 0.4973, 0.4435], ["Al", 0.8353, 0.5791, 0.2214], ["Nd", 0.2934, 0.8555, 0.244], ["O", 0.9139, 0.4311, 0.9307], ["O", 0.7257, 0.8093, 0.0977], ["O", 0.3322, 0.0283, 0.3197], ["Nd", 0.6884, 0.2094, 0.5155], ["O", 0.1491, 0.7443, 0.1032], ["O", 0.5839, 0.2868, 0.6827], ["O", 0.7929, 0.0755, 0.0552], ["O", 0.6236, 0.0295, 0.5296], ["O", 0.9402, 0.7598, 0.5289], ["O", 0.4653, 0.9019, 0.1547], ["O", 0.1373, 0.6994, 0.6931], ["Al", 0.2181, 0.7921, 0.6113], ["Al", 0.822, 0.3797, 0.0519], ["Al", 0.706, 0.1779, 0.1374], ["Nd", 0.3037, 0.5781, 0.7539], ["O", 0.1227, 0.5936, 0.2933], ["O", 0.9797, 0.921, 0.0951], ["O", 0.601, 0.4511, 0.3043], ["O", 0.7101, 0.4486, 0.7901], ["O", 0.8149, 0.9421, 0.2377], ["O", 0.0128, 0.11, 0.2414], ["O", 0.0649, 0.5596, 0.5299], ["Al", 0.1817, 0.0589, 0.6304], ["Al", 0.9674, 0.9646, 0.2528], ["O", 0.6517, 0.8396, 0.3571], ["O", 0.4184, 0.7827, 0.3841], ["Al", 0.3463, 0.4211, 0.5154], ["Nd", 0.9275, 0.4243, 0.507], ["Al", 0.4147, 0.6859, 0.4956], ["Nd", 0.0294, 0.133, 0.019], ["Nd", 0.7634, 0.8929, 0.5305], ["Nd", 0.5331, 0.0148, 0.3328], ["O", 0.3463, 0.636, 0.9632], ["O", 0.1455, 0.4268, 0.1026]]}, "run_times": ["r²SCAN and HSE06 on the channel in our DFT code, 2 runs (3 to 12 atoms): 22 to 28 s each on 16 vCPUs (AMD EPYC, Intel Xeon).", "melt and quench of the film with PET-MAD, 16 runs (137 atoms): 819 to 2,213 s each on 4 vCPUs (AMD EPYC, Intel Xeon).", "relaxation of the sheet on the film with PET-MAD and D3, 16 runs (173 atoms): 257 to 993 s each on 4 vCPUs (AMD EPYC, Intel Xeon).", "r²SCAN+rVV10 relaxation of the stack in our DFT code, 16 runs (173 atoms): 75 to 126 s each on 16 vCPUs (AMD EPYC, Intel Xeon).", "melt, quench and vibrations of the glass with PET-MAD, on its energy's gradient, 6 runs (115 atoms): 2,290 to 3,091 s each on 4 vCPUs (Intel Xeon).", "r²SCAN relaxation of the glass in our DFT code, 6 runs (115 atoms): 107 to 1,157 s each on 16 vCPUs (AMD EPYC, Intel Xeon).", "levels of the glass in our DFT code, once with HSE06 and twice with dielectric-dependent PBE0, 6 runs (115 atoms): 227 to 377 s each on 16 vCPUs (AMD EPYC, Intel Xeon)."]}